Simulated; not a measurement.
{"material": "monolayer PtS₂ on Ni(110)", "family": "contacts to monolayer semiconductors", "design": {"channel": "PtS2", "contact": "Ni", "face": "(110)"}, "method": "r²SCAN+rVV10 with PAW at 420 eV and 0.1 eV of Gaussian smearing relaxes one sheet on a slab at least 6.5 Å thick, from a structure that the learned potential PET-MAD has chosen and relaxed. A metal's values are the mean of two thicknesses. The free sheet's band edges are HSE06's, with spin–orbit shifts from r²SCAN in VASP.", "check_against_measurements": {"summary": "Against published spectra of 18 monolayers on clean conductors (such as those of Bruix et al.), hole barriers were 0.20 eV off (root mean square, and 0.64 at worst), and the change from one channel to another 0.13 eV off, while three monolayer transistors' electron barriers (Xing et al. and Liu et al.) were 0.16 to 0.63 eV under the calculated ones. The change from one contact to another is much less sure: in those spectra it was 0.23 eV off, no better than predicting no change (0.20), and in devices, mostly of thicker flakes that were calculated as one sheet, it was 0.34 eV off against 0.42, a gain that rests on one laboratory's series, with only 5 of 14 large calculated changes measured at half their size or more. One more measured contact gave no result, as its relaxation didn't settle. A later comparison, with one spectrum each of MoSSe, WSSe, PtTe₂, phosphorene, arsenene and PbI₂ (such as that of Sakano et al.), was worse: their hole barriers were 0.38 eV off (0.73 for phosphorene), and a change of channel 0.41 eV, against 0.73 for predicting none. Beyond those, only the dichalcogenides of Mo and W, PtSe₂, InSe and GaSe were compared. The other properties, the metallic compounds and most of the other contacts weren't.", "properties": {"electron barrier": {"bar": "missed, with an error of 0.23 eV in a change of contact in spectra, against 0.20 for predicting no change, though it met the bar in devices and, over all the spectra, for a change of channel", "least_change_taken_as_resolved": "0.45 eV"}, "hole barrier": {"bar": "missed, with an error of 0.23 eV in a change of contact in spectra, against 0.20 for predicting no change, though it met the bar in devices and, over all the spectra, for a change of channel", "least_change_taken_as_resolved": "0.45 eV"}}, "failed": {"a barrier's change between two contacts, against spectra": "an error in a change of 0.23 eV, against a bar of 0.40 and 0.20 for predicting no change, though it beat that against devices"}}, "no_result": "The electrons did not reach self-consistency.", "run_times": ["starting structure from the learned potential PET-MAD, 2 runs (47 to 52 atoms): 43 to 46 s each on 16 vCPUs (AMD EPYC).", "r²SCAN+rVV10 relaxation in our DFT code (47 atoms): 3,129 s on 16 vCPUs (Intel Xeon).", "r²SCAN+rVV10 single point in our DFT code, 2 runs (47 to 52 atoms): 656 to 2,045 s each on 60 vCPUs (Intel Xeon).", "a step, with no result: 2,005 s on 16 vCPUs (AMD EPYC).", "r²SCAN+rVV10 relaxation in our DFT code (52 atoms): 3,402 s on 60 vCPUs (Intel Xeon).", "r²SCAN+rVV10 single points on the whole and its two parts in our DFT code (52 atoms): 4,552 s on 60 vCPUs (Intel Xeon)."]}